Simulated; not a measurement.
{"formula": "NbCu2", "space_group": "P6/mmm", "property": "plasma frequency and Fermi velocity", "method": {"name": "r²SCAN", "program": "The DFT code and BoltzTraP2 26.3.1", "known_error": "In our tests on 28 metals, its plasma frequencies missed the measured ones by 13% in the median and were mostly too high, most of all in the magnets Fe and FeSn, at 1.7 and 2.6 times the measured."}, "notes": ["BoltzTraP2 interpolated the bands from 936 irreducible k-points. The sums over the Fermi surface are at 300 K, without spin–orbit coupling. The plasma frequency is Drude's, unscreened. All electrons are taken to have one mean free path λ, which isn't calculated. Correlations that make electrons heavier are left out."], "values": {"plasma_frequency_eV": 4.9, "rms_fermi_velocity_1e5_m_per_s": 7.02, "resistivity_times_mean_free_path_1e-16_ohm_m2": 16.3, "lowest_plasma_frequency_eV": 2.58, "highest_plasma_frequency_eV": 7.66, "resistivity_times_mean_free_path_along_best_axis_1e-16_ohm_m2": 8.21, "resistivity_times_mean_free_path_along_worst_axis_1e-16_ohm_m2": 31.8}, "structure": {"cell": {"a": 4.261, "c": 2.576}, "sites": [["Nb", "1a", 0, 0, 0], ["Cu", "2d", "1/3", "2/3", 0.5]], "relaxed_in": "r²SCAN", "starting_structure": "a calculated one, made by putting other elements into a structure from the Materials Project or the Crystallography Open Database and relaxing it with the learned potential PET-OMat"}, "ground_state": {"method": "r²SCAN", "program": "dft", "energy_above_hull_meV_per_atom": 0, "magnetic_order": "none"}, "notes_on_the_results": {"notes": ["The plasma frequency is 2.58 eV in the ab plane and 7.66 along c, with a root mean square of 4.90.", "The resistivity times λ is 31.8 × 10⁻¹⁶ Ω m² in the ab plane and 8.21 along c, with a harmonic mean of 16.3."]}, "run_times": {"this_property": ["r²SCAN single point with band energies, 5 runs (3 atoms, 1,215 k-points): from 7 s (bands at 160 k-points) to 9 s (bands at 936 k-points) on 4 vCPUs (AMD EPYC), summing to 40 s.", "BoltzTraP2, band interpolation and Boltzmann transport, 3 runs (3 atoms, 4 bands): from 9 s (160 irreducible k-points) to 15 s (936 irreducible k-points) on 4 vCPUs (Intel Xeon), summing to 35 s.", "Together these used 5.0 vCPU-minutes."]}}